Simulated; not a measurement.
{"formula": "In2S3", "space_group": "I4_1/amd", "property": "Bader charges", "method": {"name": "r²SCAN, with Bader's analysis of the density", "program": "our DFT code", "known_error": "In our tests on over 100 crystals, our DFT code's and VASP's mean charges of an element differed by 0.01 e in the median, and by about 0.3 e at most, in perchlorates, where our DFT code's match a calculation with all the electrons."}, "notes": ["Sites are numbered by element in the order of the structure's list, and are given only where an element's atoms differ by 0.05 e or more.", "A Bader charge is not an oxidation state: in a salt it's usually smaller, and in an alloy it also counts how the atoms share the space.", "Our own script averages the atoms' charges, and gives any maximum of the density on a bond between two like atoms of a non-metal or metalloid to those atoms.", "The remaining notes are on the crystal's structure and ground state.", "The gap in r²SCAN is typically 20 to 30% too narrow, by our tests."], "structure": {"origin_choice": 2, "cell": {"a": 7.679, "c": 32.648}, "sites": [["In", "8c", 0, 0, 0], ["In", "8e", 0, 0.25, 0.2045], ["In", "16h", 0, 0.0181, 0.6679], ["S", "16h", 0, 0.0066, 0.7493], ["S", "16h", 0, 0.0119, 0.0778], ["S", "16h", 0, 0.0217, 0.4129]], "relaxed_in": "r²SCAN", "starting_structure": "a measured one from the Crystallography Open Database"}, "values": {"mean_charges_e": {"In": 1.43, "S": -0.96}, "charges_of_unlike_sites_e": {"In1": 1.45, "In2": 1.39, "In3": 1.45, "S1": -1.0, "S2": -0.9, "S3": -0.97}, "mean_basin_volumes_Å3": {"In": 16.4, "S": 29.2}}, "ground_state": {"method": "r²SCAN", "program": "our DFT code", "energy_above_hull_meV_per_atom": 0, "magnetic_order": "none"}, "run_times": {"this_property": ["Our DFT code, r²SCAN single point with Bader charges (40 atoms, 75 k-points): 19 s on 16 vCPUs (AMD EPYC)."]}}